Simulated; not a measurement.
{"formula": "Eu2V2O7", "space_group": "C2/m", "property": "orbital make-up of the electronic states", "method": {"name": "r²SCAN, with Löwdin's projections of the states", "program": "our DFT code", "known_error": "In our tests on 61 crystals, our DFT code and VASP agreed within 0.05 eV on a centre and 1 point on a share nine times in ten, but another choice of orbitals often changes a share by 10 to 60% of itself, and typically moves a centre by 0.1 eV, or by 0.3 for an early metal's d and 0.7 for a metal's p."}, "notes": ["Our DFT code projects the states on free atoms' orbitals, made orthogonal by Löwdin's method, and our own script averages over energy, so counts and shares are approximate.", "A shell's centre is the mean energy of the middle 80% of its filled states, over all its element's atoms, and its marks are the means around their 10% and 90% points. Its count includes its share of the bonds, so a formally empty shell has one too.", "What a shell has below the lowest energy that is counted, as in the 2s bands of N, O and F, is left out, so its count can be short.", "Energies are from the Fermi level, and states are counted down to −12 eV. A shell may have gaps between its marks, so its centre is a mean and needn't be a level. Weight in a distant band can pull a mark far out, and the centre too.", "Densities of states are of both spins, and are converged to about 5%, except beside narrow peaks and in dips. Those at the Fermi level are averaged over about 0.1 eV, so beside a steep edge they take in its tail.", "The rest of the states lies in shells that aren't named, such as most elements' outer s, or in no orbital, as between the atoms. Most metals' empty p shells aren't projected on, so their neighbours' counts and shares take in part of that weight.", "The d shell of Eu is wide enough to take in part of the neighbours' states, so its weight in the filled states and at the Fermi level can be too high.", "These states are calculated without spin–orbit coupling, which would split Eu 4f.", "The remaining notes are on the crystal's structure and ground state.", "r²SCAN can make the volume of a compound of divalent Eu 5% too small.", "r²SCAN can choose the wrong magnetic order in a metal."], "caution": "The crystal's structure or ground state is in some doubt; see the notes after the results.", "values": {"filled_shells": {"Eu 5d": {"electrons_per_atom": 0.9, "centre_eV": -5.55, "lower_mark_eV": -6.5, "upper_mark_eV": -3.9}, "Eu 4f": {"electrons_per_atom": 6.7, "centre_eV": -0.31, "lower_mark_eV": -0.4, "upper_mark_eV": -0.1}, "V 3d": {"electrons_per_atom": 3.0, "centre_eV": -5.98, "lower_mark_eV": -7.0, "upper_mark_eV": -2.5}, "O 2p": {"electrons_per_atom": 4.8, "centre_eV": -5.17, "lower_mark_eV": -6.6, "upper_mark_eV": -3.8}}, "states_at_the_fermi_level_per_eV_per_atom": 0.32, "mean_states_per_eV_per_atom_in_ranges_from_the_fermi_level": {"−1.5 to 0 eV": 0.85, "−0.3 to 0 eV": 1.8, "0 to 0.3 eV": 0.38, "0 to 1.5 eV": 0.51}, "shares_at_the_fermi_level_percent": {"Eu 4f": 83, "V 3d": 10, "O 2p": 4, "Eu 5d": 1, "the rest": 1}, "states_at_the_fermi_level_per_eV_per_atom_of_its_element": {"Eu 5d": 0.019, "Eu 4f": 1.45, "V 3d": 0.18, "O 2p": 0.021}}, "structure": {"cell": {"a": 7.39, "b": 9.475, "c": 5.018, "beta": 101.68}, "sites": [["Eu", "4g", 0, 0.302, 0], ["V", "4i", 0.223, 0, 0.4146], ["O", "2c", 0, 0, 0.5], ["O", "4i", 0.3814, 0, 0.7152], ["O", "8j", 0.2415, 0.1487, 0.2254]], "relaxed_in": "r²SCAN", "starting_structure": "a calculated one from the Alexandria database"}, "ground_state": {"method": "r²SCAN", "program": "our DFT code", "energy_above_hull_meV_per_atom": 35, "magnetic_order": "ferromagnetic"}, "notes_on_the_results": {"notes": ["Within 1.5 eV of the Fermi level the density of states, per eV and atom and averaged over about 0.1 eV, is highest (3.98) at −0.35 eV. It stays above half of that from −0.47 to −0.18 eV. Unaveraged, it is under 0.002, as in a gap or a very light band, from about −3.48 to −0.53 eV.", "The remaining notes are on the crystal's structure and ground state.", "The crystal lies 35 meV per atom above another structure of this formula, one built by analogy with a form of Ca₂V₂O₇, in space group P-1.", "r²SCAN puts europium's filled 4f states too high, which often closes a gap, and then makes its magnetic order unreliable. In that functional the crystal's electrons nearly fill whole bands, so the real one may well be a semiconductor."]}, "run_times": {"this_property": ["Our DFT code, r²SCAN single point with density of states (11 atoms, 252 k-points, 2,016-point k-mesh for the density of states, spin-polarised): 2.2 min on 16 vCPUs (Intel Xeon)."]}}